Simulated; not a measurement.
{"subject": "Diffusion of Ru in place of Ta, with one Ta vacancy, along the (10-12) twin boundary of TaN (WC type)", "series": ["Vacancies, alone or with a guest, diffusing along the (10-12) twin boundary of TaN (WC type), in which the moving element changes", "Diffusion of Ru in place of Ta, with one Ta vacancy, along grain boundaries of TaN (WC type), in which the boundary changes"], "method": "Plane-wave PAW r²SCAN, at a cutoff of 510 eV, with no spin–orbit coupling, zero-point energy, tunnelling or entropy. The periodic cell has 176 sites and one defect, 8.3 Å from its images. Its size is fixed, as are the atoms at its second boundary, 14.3 Å away. The perfect crystal's cell has 128 sites, and meshes that are about as dense. The perfect crystal's lowest form was also relaxed in r²SCAN in a cell of 432 sites. That changes its lowest energy by -0.22 eV in r²SCAN, and the segregation energies count from there. PBEsol and RPBE take r²SCAN's change. The perfect crystal's barriers are still the smaller cell's. A learned potential proposed the defect's forms and the hops between them, some of several atoms at once, within about 4.5 Å of the boundary. An optimiser of ours then relaxed on r²SCAN's forces the forms that might be lowest, and the forms and saddles of the lowest routes, aiming at 0.03 eV/Å, on 5 k-points and with a Gaussian smearing of 0.25 eV. Those runs had no spin. For some lesser hop it found only a path that stays under the route's top, and no saddle. Hops in which atoms pass from site to site in a ring round the cell were left out. Each relaxed hop was traced from end to end, in steps that move no atom by more than about 1 Å, so a short one may have no points but its ends and its top. No frequencies were calculated. Each energy is a single point on 29 k-points, with a search for lower electronic states, extrapolated from a smearing of 0.15 eV. There the program solves a few k-points and interpolates to the rest, and the search's trials take a coarser mesh. The other methods are such single points on r²SCAN's deciding structures, on 29 k-points, scaled to their own volume of TaN: PBEsol (480 eV, lengths × 0.9954) and RPBE (480 eV, lengths × 1.0098). Lengths, charges and moments are r²SCAN's. A route is a chain of hops that carries Ru on without end, at least partly along the named direction, and its migration barrier is its highest point over that defect's lowest form. A guest and its vacancy or extra atom travel together, within about half the cell's width, so routes on which they part are left out. Of the host's atoms only Ta was sent from site to site, so forms and routes with antisites weren't sought, though any that turned up count. They could raise or lower the barrier. Each migration barrier counts from the lowest state in its own cell, so where the boundary binds the mover it can have a higher one than the crystal and still carry more.", "known_errors": "In random cases without a gap, a second search, twice as hard and on another potential, changed the easiest direction's value by 0.03 eV on average (2% of the mean value), and by over 0.1 eV in 4 of 32, and the other direction's by 0.02 eV on average (1% of the mean value), and by over 0.1 eV in 3 of 32. In tests, mostly of metals' grain boundaries, a new search in a cell of about twice the area changed the easiest direction's value by 0.15 eV on average (8% of the mean value), and by over 0.1 eV in 7 of 12, and the other direction's by 0.13 eV on average (6% of the mean value), and by over 0.1 eV in 3 of 11. One ordered boundary or interface at 0 K isn't a real one, which is more disordered and has many routes. ", "lab_check": "Too few measurements could be compared to pass or fail our migration barriers in conducting compounds. The mean error of r²SCAN was 1.56 eV for 3 loosely measured activation energies of guests in films of TiN (205% of their size, with all of ours too high). Such measurements disagree widely, and a film may have open gaps between its grains.", "clean_boundary": {"method": "r²SCAN", "crystal": "WC type", "disorientation_deg": 82.25, "energy_J_m2": 1.331, "excess_volume_A": 0.49, "work_of_separation_J_m2": 5.27, "roomiest_hole_radius_A": 2.19, "roomiest_hole_radius_in_the_bulk_A": 1.84, "repeat_in_coincidence_cells": 1, "found_by": "A search of 13,492 trials on interatomic potentials, ranked by the learned PET-MAD, varied the grains' slide, the boundary's number of atoms and its repeat, at the crystal's composition. r²SCAN relaxed the lowest candidates, and this is the lowest of those that ended soundly, or the simplest that ties with it."}, "doubts": ["Some of these results are doubtful; see the notes after them."], "in_the_perfect_crystal": [{"defect": "Ru in place of Ta, with one Ta vacancy", "searched": {"PET-MAD": {"starts": 41, "forms": 28, "paths": 444}, "r²SCAN": {"forms": 11, "paths": 3, "further_tops_looked_at": 1}}, "forms": [{"form": "A", "Ru": {"neighbours_A": {"N": [1.95, 1.95, 1.95]}, "next_atom_beyond_those_A": 3.25, "Voronoi_volume_A3": 14.8, "from_the_nearest_Ta_site_A": 1.44, "Bader_charge_e": 0.52}, "emptiest_Ta_site_before_it_was_emptied": {"neighbours_A": {"N": [2.23, 2.23, 2.23, 2.23, 2.23, 2.23]}, "next_atom_beyond_those_A": 2.88, "Voronoi_volume_A3": 10.8}, "nearest_atom_to_that_site_now_A": 1.44, "Ru_to_that_A": 1.44, "over_the_lowest_form_eV": {"r²SCAN": 0.0}}, {"form": "B", "Ru": {"neighbours_A": {"N": [2.16, 2.16, 2.17, 2.17]}, "next_atom_beyond_those_A": 2.6, "Voronoi_volume_A3": 11.7, "from_the_nearest_Ta_site_A": 0.28, "Bader_charge_e": 0.53, "moment_muB": 0.72}, "emptiest_Ta_site_before_it_was_emptied": {"neighbours_A": {"N": [2.23, 2.23, 2.23, 2.23, 2.23, 2.23]}, "next_atom_beyond_those_A": 2.88, "Voronoi_volume_A3": 10.8}, "nearest_atom_to_that_site_now_A": 2.29, "Ru_to_that_A": 2.7, "over_the_lowest_form_eV": {"r²SCAN": 0.69}}, {"form": "C", "Ru": {"neighbours_A": {"N": [2.17, 2.17, 2.18, 2.18]}, "next_atom_beyond_those_A": 2.58, "Voronoi_volume_A3": 11.4, "from_the_nearest_Ta_site_A": 0.32, "Bader_charge_e": 0.42, "moment_muB": 0.3}, "emptiest_Ta_site_before_it_was_emptied": {"neighbours_A": {"N": [2.23, 2.23, 2.23, 2.23, 2.23, 2.23]}, "next_atom_beyond_those_A": 2.88, "Voronoi_volume_A3": 10.8}, "nearest_atom_to_that_site_now_A": 2.31, "Ru_to_that_A": 3.23, "over_the_lowest_form_eV": {"r²SCAN": 0.71}}], "main_hops": [{"hop": 1, "between_forms": ["B", "B"], "atoms_that_move_A": [["Ru", 2.46]], "Ru_at_the_top": {"neighbours_A": {"N": [1.89, 1.89]}, "next_atom_beyond_those_A": 2.52, "Voronoi_volume_A3": 13.6, "Bader_charge_e": 0.58, "moment_muB": 0.91}, "top_over_its_two_ends_eV": {"r²SCAN": [2.52, 2.52]}, "top_over_the_lowest_form_eV": {"r²SCAN": 3.2}}, {"hop": 2, "between_forms": ["C", "C"], "atoms_that_move_A": [["Ta", 2.6]], "Ta_at_the_top": {"neighbours_A": {"N": [1.93, 1.93]}, "next_atom_beyond_those_A": 2.54, "Voronoi_volume_A3": 12.9, "Bader_charge_e": 2.06, "moment_muB": -0.04}, "top_over_its_two_ends_eV": {"r²SCAN": [2.86, 2.86]}, "top_over_the_lowest_form_eV": {"r²SCAN": 3.57}}], "lowest_route_in_any_direction": {"hops_in_a_repeat": 4, "repeat_A": 2.94, "highest_hop": 2, "migration_barrier_eV": {"r²SCAN": 3.57, "PBEsol": 3.88, "RPBE": 3.59}}}], "at_the_boundary": [{"defect": "Ru in place of Ta, with one Ta vacancy", "searched": {"PET-MAD": {"starts": 122, "forms": 136, "paths": 1308}, "r²SCAN": {"forms": 31, "paths": 19, "further_tops_looked_at": 37}}, "forms": [{"form": "A", "Ru": {"height_A": 0.54, "neighbours_A": {"N": [2.19, 2.2]}, "next_atom_beyond_those_A": 2.7, "Voronoi_volume_A3": 14.7, "from_the_nearest_Ta_site_A": 0.64, "Bader_charge_e": -0.45}, "emptiest_Ta_site_before_it_was_emptied": {"height_A": 4.86, "neighbours_A": {"N": [2.22, 2.22, 2.23, 2.23, 2.23, 2.26]}, "next_atom_beyond_those_A": 2.89, "Voronoi_volume_A3": 10.8}, "nearest_atom_to_that_site_now_A": 2.27, "Ru_to_that_A": 6.19, "over_the_lowest_form_eV": {"r²SCAN": 0.0}}, {"form": "B", "Ru": {"height_A": 1.91, "neighbours_A": {"N": [2.09, 2.11, 2.22]}, "next_atom_beyond_those_A": 2.71, "Voronoi_volume_A3": 14.2, "from_the_nearest_Ta_site_A": 0.43, "Bader_charge_e": -0.05}, "emptiest_Ta_site_before_it_was_emptied": {"height_A": 1.01, "neighbours_A": {"N": [2.14, 2.14, 2.26, 2.27, 2.27]}, "next_atom_beyond_those_A": 2.94, "Voronoi_volume_A3": 13.3}, "nearest_atom_to_that_site_now_A": 2.2, "Ru_to_that_A": 2.79, "over_the_lowest_form_eV": {"r²SCAN": 0.27}}, {"form": "C", "Ru": {"height_A": 0.5, "neighbours_A": {"N": [2.16, 2.19]}, "next_atom_beyond_those_A": 2.56, "Voronoi_volume_A3": 14.8, "from_the_nearest_Ta_site_A": 0.68, "Bader_charge_e": -0.46}, "emptiest_Ta_site_before_it_was_emptied": {"height_A": 2.33, "neighbours_A": {"N": [2.14, 2.14, 2.21, 2.25, 2.25]}, "next_atom_beyond_those_A": 2.89, "Voronoi_volume_A3": 12.2}, "nearest_atom_to_that_site_now_A": 2.12, "Ru_to_that_A": 3.02, "over_the_lowest_form_eV": {"r²SCAN": 1.06}}, {"form": "D", "Ru": {"height_A": 2.05, "neighbours_A": {"N": [2.13, 2.15, 2.16]}, "next_atom_beyond_those_A": 2.6, "Voronoi_volume_A3": 13.3, "from_the_nearest_Ta_site_A": 0.33, "Bader_charge_e": 0.03}, "emptiest_Ta_site_before_it_was_emptied": {"height_A": 0.21, "neighbours_A": {"N": [2.04, 2.12, 2.12, 2.29, 2.29]}, "next_atom_beyond_those_A": 2.94, "Voronoi_volume_A3": 12.5}, "nearest_atom_to_that_site_now_A": 1.96, "Ru_to_that_A": 2.86, "over_the_lowest_form_eV": {"r²SCAN": 1.39}}, {"form": "E", "Ru": {"height_A": 0.04, "neighbours_A": {"N": [2.14, 2.25, 2.29], "Ta": [2.44, 2.68]}, "next_atom_beyond_those_A": 2.87, "Voronoi_volume_A3": 14.8, "from_the_nearest_Ta_site_A": 1.06, "Bader_charge_e": -0.37}, "emptiest_Ta_site_before_it_was_emptied": {"height_A": 2.33, "neighbours_A": {"N": [2.14, 2.14, 2.21, 2.25, 2.25]}, "next_atom_beyond_those_A": 2.89, "Voronoi_volume_A3": 12.2}, "nearest_atom_to_that_site_now_A": 2.16, "Ru_to_that_A": 2.79, "over_the_lowest_form_eV": {"r²SCAN": 1.42}}, {"form": "F", "Ru": {"height_A": 0.05, "neighbours_A": {"N": [2.15, 2.16, 2.22], "Ta": [2.5]}, "next_atom_beyond_those_A": 2.83, "Voronoi_volume_A3": 14.0, "from_the_nearest_Ta_site_A": 0.96, "Bader_charge_e": -0.29, "moment_muB": 0.26}, "emptiest_Ta_site_before_it_was_emptied": {"height_A": 3.63, "neighbours_A": {"N": [2.04, 2.22, 2.22, 2.23, 2.24, 2.24]}, "next_atom_beyond_those_A": 2.88, "Voronoi_volume_A3": 10.5}, "nearest_atom_to_that_site_now_A": 2.16, "Ru_to_that_A": 4.35, "over_the_lowest_form_eV": {"r²SCAN": 1.53}}, {"form": "G", "Ru": {"height_A": 0.07, "neighbours_A": {"N": [1.98, 2.14, 2.15]}, "next_atom_beyond_those_A": 2.77, "Voronoi_volume_A3": 13.6, "from_the_nearest_Ta_site_A": 0.57, "Bader_charge_e": 0.12}, "emptiest_Ta_site_before_it_was_emptied": {"height_A": 1.01, "neighbours_A": {"N": [2.14, 2.14, 2.26, 2.27, 2.27]}, "next_atom_beyond_those_A": 2.94, "Voronoi_volume_A3": 13.3}, "nearest_atom_to_that_site_now_A": 2.31, "Ru_to_that_A": 3.46, "over_the_lowest_form_eV": {"r²SCAN": 1.85}}, {"form": "H", "Ru": {"height_A": 1.04, "neighbours_A": {"N": [2.13, 2.14, 2.14, 2.3, 2.3]}, "next_atom_beyond_those_A": 2.8, "Voronoi_volume_A3": 13.2, "from_the_nearest_Ta_site_A": 0.2, "Bader_charge_e": 0.53}, "emptiest_Ta_site_before_it_was_emptied": {"height_A": 0.21, "neighbours_A": {"N": [2.04, 2.12, 2.12, 2.29, 2.29]}, "next_atom_beyond_those_A": 2.94, "Voronoi_volume_A3": 12.5}, "nearest_atom_to_that_site_now_A": 1.99, "Ru_to_that_A": 2.82, "over_the_lowest_form_eV": {"r²SCAN": 1.89}}], "main_hops": [{"hop": 1, "between_forms": ["B", "C"], "atoms_that_move_A": [["Ru", 2.74]], "Ru_at_the_top": {"height_A": 1.05, "neighbours_A": {"N": [2.24, 2.44, 2.82], "Ta": [2.44, 2.6, 2.68, 2.84]}, "next_atom_beyond_those_A": 3.01, "Voronoi_volume_A3": 16.6, "Bader_charge_e": -0.35}, "top_over_its_two_ends_eV": {"r²SCAN": [2.12, 1.32]}, "top_over_the_lowest_form_eV": {"r²SCAN": 2.39}}, {"hop": 2, "between_forms": ["C", "one that isn't listed"], "atoms_that_move_A": [["Ta", 1.57]], "Ta_at_the_top": {"height_A": 2.23, "neighbours_A": {"N": [2.03, 2.09, 2.1]}, "next_atom_beyond_those_A": 2.45, "Voronoi_volume_A3": 13.7, "Bader_charge_e": 1.93}, "top_over_the_lowest_form_eV": {"r²SCAN": 3.15}}, {"hop": 3, "between_forms": ["B", "D"], "atoms_that_move_A": [["Ta", 3.56]], "Ta_at_the_top": {"height_A": 0.35, "neighbours_A": {"N": [2.13, 2.17]}, "next_atom_beyond_those_A": 2.65, "Voronoi_volume_A3": 15.3, "Bader_charge_e": 1.18, "moment_muB": 0.28}, "top_over_its_two_ends_eV": {"r²SCAN": [2.94, 1.81]}, "top_over_the_lowest_form_eV": {"r²SCAN": 3.2}}, {"hop": 4, "between_forms": ["G", "H"], "atoms_that_move_A": [["Ru", 3.28]], "Ru_at_the_top": {"height_A": 0.33, "neighbours_A": {"N": [1.85, 1.91, 1.92]}, "next_atom_beyond_those_A": 3.07, "Voronoi_volume_A3": 14.9, "Bader_charge_e": 0.91, "moment_muB": 1.11}, "top_over_its_two_ends_eV": {"r²SCAN": [2.0, 1.96]}, "top_over_the_lowest_form_eV": {"r²SCAN": 3.85}}, {"hop": 5, "between_forms": ["E", "F"], "atoms_that_move_A": [["Ta", 2.83]], "Ta_at_the_top": {"height_A": 3.09, "neighbours_A": {"N": [1.93, 2.0]}, "next_atom_beyond_those_A": 2.23, "Voronoi_volume_A3": 11.9, "Bader_charge_e": 2.1, "moment_muB": 0.03}, "top_over_its_two_ends_eV": {"r²SCAN": [3.24, 3.12]}, "top_over_the_lowest_form_eV": {"r²SCAN": 4.66}}], "lowest_route_along_[1-210]": {"hops_in_a_repeat": 8, "repeat_A": {"[1-210]": 2.94, "[10-1-1]": 0.0}, "highest_hop": 3, "migration_barrier_eV": {"r²SCAN": 3.2, "PBEsol": 3.36, "RPBE": 3.04}}, "lowest_route_along_[10-1-1]": {"hops_in_a_repeat": 10, "repeat_A": {"[1-210]": 0.0, "[10-1-1]": 5.85}, "highest_hop": 5, "migration_barrier_eV": {"r²SCAN": 4.66, "PBEsol": 4.77, "RPBE": 4.44}}}], "result": {"in the perfect crystal": {"migration_barrier_eV": {"r²SCAN": 3.57, "PBEsol": 3.88, "RPBE": 3.59}}, "along [1-210]": {"migration_barrier_eV": {"r²SCAN": 3.2, "PBEsol": 3.36, "RPBE": 3.04}}, "along [10-1-1]": {"migration_barrier_eV": {"r²SCAN": 4.66, "PBEsol": 4.77, "RPBE": 4.44}}, "segregation_energy_eV_negative_if_bound": {"r²SCAN": -1.01, "PBEsol": -0.49, "RPBE": -0.71}, "easiest_top_over_the_lowest_state_in_the_perfect_crystal_eV": {"r²SCAN": 2.19, "PBEsol": 2.88, "RPBE": 2.33}, "easiest_direction_less_the_perfect_crystal_eV": {"r²SCAN": -0.37, "PBEsol": -0.52, "RPBE": -0.56}, "agreement": "The methods agree on the sign. In r²SCAN, PBEsol and RPBE the migration barrier is lower along the boundary. They span 0.19 eV, or 34% of the largest.", "with_the_segregation_energy_counted": {"about": "That difference plus the segregation energy is the change in the activation energy of the flux that this defect carries, while it's dilute and in equilibrium with the perfect crystal. A strongly bound one soon fills its sites, and then gains less. Another defect may carry more.", "easiest_direction_less_the_perfect_crystal_eV": {"r²SCAN": -1.38, "PBEsol": -1.01, "RPBE": -1.27}, "agreement": "The methods agree on the sign. In r²SCAN, PBEsol and RPBE that flux has a lower activation energy along the boundary. They span 0.37 eV, or 27% of the largest."}, "log10_rates": {"about": "The common logarithm of (kT/h) exp(−E/kT), per second, with that migration barrier as E. The prefactor is assumed, and entropies and correlation are left out, so it may be off by a few powers of ten. It's for a defect that is already there.", "at_100_C": {"easiest direction": {"r²SCAN": -30.3, "PBEsol": -32.5, "RPBE": -28.2, "spread": 4.3}, "perfect crystal": {"r²SCAN": -35.3, "PBEsol": -39.5, "RPBE": -35.6, "spread": 4.2}}, "at_400_C": {"easiest direction": {"r²SCAN": -10.8, "PBEsol": -12.0, "RPBE": -9.6, "spread": 2.4}, "perfect crystal": {"r²SCAN": -13.6, "PBEsol": -15.9, "RPBE": -13.7, "spread": 2.3}}}}, "structures": {"of": "Ru in place of Ta, with one Ta vacancy, at the boundary, relaxed in r²SCAN", "cell_A": [[5.873, 5.8473, 0.0], [-5.873, 5.8473, 0.0], [0.0, 0.0, 28.5803]], "boundary_at_z_A": 14.29, "symbols": "N N N N N N N N N N N N Ta Ta Ta Ta Ta Ta Ta Ta Ta Ta Ta Ta N N N N N N N N N N N N N N N N N N N N N N N N N N N N N N N N N N N N N N N N N N N N N N N N N N N N N N N N N N N N N N N N N N N N N N N N N N N N Ta Ta Ta Ta Ta Ta Ta Ta Ta Ta Ta Ta Ta Ta Ta Ta Ta Ta Ta Ta Ta Ta Ta Ta Ta Ta Ta Ta Ta Ta Ta Ta Ta Ta Ta Ta Ta Ta Ta Ta Ta Ta Ta Ta Ta Ta Ta Ta Ta Ta Ta Ta Ta Ta Ta Ta Ta Ta Ta Ta Ta Ta Ta Ta Ta Ta Ta Ta Ta Ta Ta Ta Ta Ta Ru", "lowest_form_A": [[-2.94, 6.3, 0.2], [-2.94, 9.8, 1.61], [-1.47, 10.99, 26.83], [0.0, 0.46, 0.2], [-0.0, 3.95, 1.61], [1.47, 5.14, 26.83], [-0.0, 6.3, 0.2], [-0.0, 9.8, 1.61], [1.47, 10.99, 26.83], [2.94, 6.3, 0.2], [2.94, 9.8, 1.61], [4.4, 10.99, 26.83], [-1.47, 10.4, 0.21], [-2.94, 7.7, 1.79], [-1.47, 7.28, 27.57], [1.47, 4.55, 0.21], [0.0, 1.85, 1.79], [1.47, 1.44, 27.57], [1.47, 10.4, 0.21], [-0.0, 7.7, 1.79], [1.47, 7.28, 27.57], [4.4, 10.4, 0.21], [2.94, 7.7, 1.79], [4.4, 7.28, 27.57], [-1.47, 6.34, 2.82], [-2.94, 8.55, 4.0], [-1.46, 10.77, 5.26], [-2.94, 7.14, 6.49], [-1.57, 9.35, 7.68], [-2.92, 11.58, 8.99], [-1.55, 7.92, 10.22], [-2.79, 10.19, 11.36], [-1.43, 6.65, 12.49], [-2.94, 11.3, 14.49], [-2.92, 7.75, 15.89], [-1.46, 11.22, 17.11], [-2.93, 9.01, 18.28], [-1.46, 6.78, 19.52], [-2.93, 10.41, 20.78], [-1.46, 8.19, 22.04], [-2.93, 5.98, 23.29], [-1.47, 9.6, 24.54], [-2.94, 7.38, 25.83], [1.46, 0.49, 2.83], [-0.0, 2.7, 4.01], [1.46, 4.93, 5.23], [-0.0, 1.28, 6.51], [1.46, 3.54, 7.74], [-0.0, 5.77, 8.99], [1.47, 2.15, 10.23], [-0.08, 4.36, 11.41], [1.48, 0.8, 12.52], [0.03, 5.45, 14.51], [-0.0, 1.9, 15.9], [1.48, 5.38, 17.11], [0.01, 3.16, 18.28], [1.48, 0.94, 19.52], [0.0, 4.57, 20.78], [1.47, 2.35, 22.04], [0.0, 0.13, 23.29], [1.47, 3.76, 24.54], [0.0, 1.54, 25.83], [1.47, 6.34, 2.82], [-0.0, 8.55, 4.0], [1.46, 10.77, 5.26], [-0.0, 7.16, 6.51], [1.56, 9.34, 7.69], [-0.01, 11.71, 9.02], [1.56, 7.91, 10.23], [-0.01, 10.3, 11.68], [1.44, 6.71, 12.49], [-0.02, 11.26, 14.45], [0.01, 7.78, 15.87], [1.48, 11.22, 17.1], [0.01, 9.01, 18.28], [1.47, 6.79, 19.52], [0.01, 10.41, 20.78], [1.47, 8.19, 22.04], [0.0, 5.98, 23.29], [1.47, 9.6, 24.54], [0.0, 7.38, 25.83], [4.41, 6.34, 2.83], [2.94, 8.55, 4.0], [4.4, 10.78, 5.24], [2.93, 7.14, 6.49], [4.41, 9.38, 7.75], [2.91, 11.58, 8.99], [4.4, 8.01, 10.23], [2.9, 10.21, 11.49], [4.4, 6.64, 12.51], [2.99, 11.26, 14.41], [2.94, 7.78, 15.87], [4.41, 11.22, 17.11], [2.94, 9.01, 18.28], [4.41, 6.78, 19.52], [2.94, 10.41, 20.78], [4.41, 8.19, 22.04], [2.94, 5.98, 23.29], [4.41, 9.6, 24.54], [2.94, 7.38, 25.83], [-1.47, 9.99, 3.15], [-2.94, 6.38, 4.38], [-1.48, 8.6, 5.66], [-2.95, 10.81, 6.9], [-1.49, 7.22, 8.17], [-2.92, 9.38, 9.37], [-1.41, 11.65, 10.66], [-2.92, 8.04, 11.9], [-1.6, 10.31, 13.25], [-2.94, 9.87, 16.07], [-1.46, 7.57, 17.42], [-2.93, 11.18, 18.66], [-1.46, 8.96, 19.93], [-2.93, 6.74, 21.19], [-1.46, 10.38, 22.44], [-2.93, 8.16, 23.71], [-1.47, 5.95, 24.95], [-2.94, 9.56, 26.25], [1.47, 4.14, 3.15], [-0.0, 0.52, 4.41], [1.46, 2.74, 5.65], [-0.0, 4.99, 6.91], [1.45, 1.35, 8.16], [-0.01, 3.58, 9.41], [1.49, 5.76, 10.7], [0.01, 2.22, 11.93], [1.47, 1.38, 14.47], [0.02, 4.02, 16.08], [1.48, 1.72, 17.42], [0.0, 5.33, 18.67], [1.47, 3.11, 19.94], [0.0, 0.9, 21.19], [1.47, 4.53, 22.45], [0.0, 2.32, 23.71], [1.47, 0.1, 24.95], [0.0, 3.71, 26.24], [1.46, 9.99, 3.15], [-0.0, 6.39, 4.38], [1.48, 8.6, 5.66], [-0.0, 10.75, 7.03], [1.49, 7.22, 8.18], [0.02, 8.12, 11.79], [1.42, 11.64, 10.67], [-1.46, 7.25, 14.44], [1.47, 10.32, 13.27], [1.47, 7.15, 14.43], [0.0, 9.88, 16.04], [1.48, 7.58, 17.41], [0.01, 11.17, 18.66], [1.47, 8.96, 19.93], [0.0, 6.75, 21.19], [1.47, 10.38, 22.44], [0.0, 8.16, 23.71], [1.47, 5.95, 24.95], [0.0, 9.56, 26.25], [4.4, 9.99, 3.15], [2.94, 6.38, 4.38], [4.41, 8.59, 5.66], [2.94, 10.81, 6.9], [4.41, 7.2, 8.16], [2.9, 9.38, 9.39], [4.37, 11.63, 10.63], [2.93, 8.06, 11.93], [4.61, 10.35, 13.25], [4.42, 7.2, 14.47], [2.95, 9.88, 16.03], [4.41, 7.57, 17.42], [2.94, 11.17, 18.66], [4.41, 8.96, 19.94], [2.94, 6.75, 21.19], [4.41, 10.38, 22.44], [2.94, 8.16, 23.71], [4.41, 5.95, 24.95], [2.94, 9.56, 26.25], [-4.41, 9.83, 13.75]], "top_of_the_easiest_route_A": [[-2.94, 6.3, 0.2], [-2.94, 9.8, 1.61], [-1.47, 10.99, 26.83], [0.0, 0.46, 0.2], [0.0, 3.95, 1.61], [1.47, 5.14, 26.83], [0.0, 6.3, 0.2], [0.0, 9.8, 1.61], [1.47, 10.99, 26.83], [2.94, 6.3, 0.2], [2.94, 9.8, 1.61], [4.4, 10.99, 26.83], [-1.47, 10.4, 0.21], [-2.94, 7.7, 1.79], [-1.47, 7.28, 27.57], [1.47, 4.55, 0.21], [0.0, 1.85, 1.79], [1.47, 1.44, 27.57], [1.47, 10.4, 0.21], [0.0, 7.7, 1.79], [1.47, 7.28, 27.57], [4.4, 10.4, 0.21], [2.94, 7.7, 1.79], [4.4, 7.28, 27.57], [-1.47, 6.35, 2.83], [-2.94, 8.56, 4.01], [-1.47, 10.8, 5.24], [-2.94, 7.17, 6.49], [-1.48, 9.4, 7.75], [-2.93, 11.61, 9.02], [-1.44, 7.98, 10.2], [-2.97, 10.21, 11.48], [-1.45, 6.71, 12.61], [-2.9, 11.1, 14.48], [-2.88, 7.7, 15.88], [-1.47, 11.19, 17.11], [-2.93, 8.96, 18.29], [-1.47, 6.74, 19.52], [-2.93, 10.37, 20.79], [-1.47, 8.16, 22.04], [-2.94, 5.95, 23.29], [-1.47, 9.59, 24.55], [-2.94, 7.38, 25.83], [1.47, 0.5, 2.83], [-0.0, 2.72, 4.01], [1.47, 4.95, 5.24], [-0.01, 1.32, 6.5], [1.47, 3.55, 7.76], [-0.01, 5.78, 9.0], [1.39, 2.14, 10.22], [0.02, 4.4, 11.51], [1.45, 0.82, 12.58], [0.14, 5.24, 14.44], [0.03, 1.8, 15.79], [1.45, 5.34, 17.14], [0.0, 3.11, 18.28], [1.48, 0.89, 19.53], [0.0, 4.52, 20.79], [1.47, 2.31, 22.04], [0.0, 0.1, 23.29], [1.47, 3.74, 24.55], [0.0, 1.53, 25.83], [1.47, 6.35, 2.83], [-0.0, 8.56, 4.01], [1.47, 10.8, 5.24], [-0.0, 7.17, 6.5], [1.47, 9.4, 7.75], [-0.0, 11.62, 9.01], [1.47, 8.01, 10.25], [0.06, 10.22, 11.43], [1.45, 6.65, 12.56], [-0.22, 10.92, 14.43], [0.01, 7.7, 15.93], [1.48, 11.16, 17.12], [0.0, 8.96, 18.3], [1.47, 6.74, 19.55], [0.0, 10.37, 20.79], [1.47, 8.16, 22.04], [0.0, 5.95, 23.29], [1.47, 9.59, 24.55], [0.0, 7.38, 25.83], [4.4, 6.35, 2.83], [2.94, 8.56, 4.01], [4.4, 10.79, 5.24], [2.94, 7.17, 6.5], [4.4, 9.39, 7.76], [2.93, 11.62, 9.01], [4.4, 8.02, 10.26], [2.92, 10.25, 11.54], [4.42, 6.75, 12.57], [2.75, 11.11, 14.43], [2.92, 7.66, 15.85], [4.41, 11.15, 17.1], [2.94, 8.95, 18.29], [4.41, 6.75, 19.53], [2.94, 10.37, 20.78], [4.41, 8.16, 22.04], [2.94, 5.95, 23.29], [4.41, 9.59, 24.55], [2.94, 7.38, 25.83], [-1.47, 10.0, 3.15], [-2.94, 6.4, 4.39], [-1.47, 8.62, 5.66], [-2.94, 10.84, 6.92], [-1.48, 7.21, 8.16], [-2.94, 9.43, 9.44], [-1.46, 11.63, 10.74], [-1.65, 9.41, 13.94], [-2.97, 9.82, 16.2], [-1.46, 7.5, 17.37], [-2.93, 11.14, 18.7], [-1.46, 8.91, 19.94], [-2.93, 6.71, 21.19], [-1.47, 10.35, 22.45], [-2.94, 8.14, 23.72], [-1.47, 5.94, 24.95], [-2.94, 9.55, 26.25], [1.47, 4.15, 3.15], [-0.0, 0.55, 4.39], [1.47, 2.77, 5.66], [-0.0, 4.99, 6.91], [1.46, 1.36, 8.17], [-0.01, 3.6, 9.43], [1.47, 5.8, 10.67], [0.03, 2.23, 11.94], [1.6, 4.4, 13.23], [1.63, 1.57, 14.47], [-0.04, 3.98, 16.06], [1.47, 1.65, 17.41], [-0.0, 5.28, 18.68], [1.47, 3.07, 19.94], [0.0, 0.86, 21.2], [1.47, 4.5, 22.45], [0.0, 2.3, 23.72], [1.47, 0.09, 24.95], [0.0, 3.7, 26.25], [1.47, 10.0, 3.15], [-0.0, 6.4, 4.39], [1.47, 8.62, 5.66], [-0.0, 10.84, 6.91], [1.47, 7.21, 8.17], [0.01, 9.44, 9.42], [1.45, 11.65, 10.69], [-0.03, 8.02, 11.88], [1.3, 10.2, 13.28], [1.35, 7.29, 14.51], [0.04, 9.78, 16.18], [1.49, 7.5, 17.44], [0.0, 11.14, 18.69], [1.47, 8.92, 19.95], [0.0, 6.71, 21.2], [1.47, 10.35, 22.45], [0.0, 8.14, 23.72], [1.47, 5.94, 24.95], [0.0, 9.55, 26.25], [4.4, 10.0, 3.15], [2.94, 6.4, 4.39], [4.4, 8.62, 5.67], [2.93, 10.84, 6.91], [4.4, 7.21, 8.19], [2.94, 9.44, 9.44], [4.41, 11.66, 10.69], [2.93, 8.09, 11.99], [4.37, 10.61, 13.4], [4.38, 6.73, 14.52], [2.95, 9.8, 16.05], [4.41, 7.53, 17.4], [2.94, 11.12, 18.67], [4.41, 8.92, 19.94], [2.94, 6.71, 21.2], [4.41, 10.35, 22.45], [2.94, 8.14, 23.72], [4.41, 5.94, 24.95], [2.94, 9.55, 26.25], [-2.94, 7.98, 11.83]]}, "notes_on_the_results": {"doubts": ["For Ru in place of Ta, with one Ta vacancy, in the perfect crystal: the final single point at its highest point in any direction is magnetic, which lowers it by 0.06 eV in r²SCAN, and it wasn't relaxed in that state."]}, "run_times": ["search for forms and paths on the learned potential PET-MAD, 2 runs (127 to 175 atoms): 17 to 5,019 s each on 16 vCPUs (AMD EPYC).", "r²SCAN relaxations of forms, paths and saddles in the DFT code, 24 runs (127 to 175 atoms): 12 to 263 s each on one H100.", "force constants on the learned potential PET-MAD, from which DFT's optimiser starts, 21 runs (127 to 175 atoms): 48 to 188 s each on 8 vCPUs (AMD EPYC, AMD EPYC 9755, Intel Xeon).", "search for forms and paths on the learned potential PET-MAD, 18 runs (127 to 175 atoms): 1 to 3,060 s each on 8 vCPUs (AMD EPYC, AMD EPYC 9755, Intel Xeon).", "r²SCAN single point, with a search for lower electronic states, in the DFT code, 21 runs (127 to 432 atoms): 43 to 246 s each on one H100.", "PBEsol stresses of the perfect crystal, for its lattice, in the DFT code (2 atoms): 7 s on 16 vCPUs (AMD EPYC).", "PBEsol single point, with a search for lower electronic states, in the DFT code, 6 runs (127 to 175 atoms): 27 to 47 s each on one H100.", "RPBE stresses of the perfect crystal, for its lattice, in the DFT code (2 atoms): 10 s on 16 vCPUs (AMD EPYC).", "RPBE single point, with a search for lower electronic states, in the DFT code, 6 runs (127 to 175 atoms): 26 to 68 s each on one H100.", "r²SCAN single point, with a search for lower electronic states, in the DFT code, 2 runs (128 to 176 atoms): 491 to 1,677 s each on 16 vCPUs (AMD EPYC, Intel Xeon 6975P-C).", "PBEsol single point, with a search for lower electronic states, in the DFT code, 2 runs (128 to 176 atoms): 308 to 1,180 s each on 16 vCPUs (AMD EPYC, Intel Xeon 6975P-C).", "RPBE single point, with a search for lower electronic states, in the DFT code, 2 runs (128 to 176 atoms): 261 to 1,127 s each on 16 vCPUs (AMD EPYC, Intel Xeon 6975P-C).", "r²SCAN relaxations of forms, paths and saddles in the DFT code, 12 runs (127 atoms): 748 to 1,805 s each on 8 vCPUs (AMD EPYC 9755).", "r²SCAN relaxation (127 atoms): 567 s on 8 vCPUs (AMD EPYC 9755).", "r²SCAN relaxation (431 atoms): 33 s on one H100."]}